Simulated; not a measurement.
{"formula": "Sn5O6", "space_group": "P2_1/c", "property": "phonon spectrum", "method": {"name": "harmonic phonons by finite displacements in r²SCAN+rVV10", "program": "The DFT code for the forces and phonopy 4.13 for the interpolation, with our own scripts for the force constants and sums", "known_error": "In our tests of r²SCAN on insulators without moments, the highest optical frequency at Γ, without any longitudinal shift, was typically 1.3% from the measured one (91 crystals) and the entropy at 298 K 1.2% (62), with nine in ten within about 6 and 4%, but one soft polar mode was 30% too low."}, "notes": ["The force constants are from frozen waves at 8 distinct wavevectors, on a superlattice that is at least 9 Å across.", "The LO–TO splitting is from Born charges and ε∞ found by perturbation theory with r²SCAN.", "The sums over the modes are given whether or not the crystal survives to each temperature, and leave out anharmonicity and thermal expansion.", "An instability between the calculated wavevectors could be missed, as could a weak one to a uniform strain.", "The Debye temperature is that of a Debye spectrum with the same mean frequency, and can lie far from the usual one, which rests on the sound waves.", "The dispersion's lines are in the reciprocal axes of the conventional cell, and run from Γ up to the wave that doubles the primitive cell. A point with * is interpolated, which is least sure for the lowest branches, and can make a real mode imaginary. At ζ = 0 the longitudinal modes have their shift for that direction. On a superlattice under 10 Å across, a low mode with * can be off by half or more, as one was in our test of HfVGe.", "Wavevectors q are in the reciprocal axes of the conventional cell.", "The values leave out spin–orbit coupling.", "The remaining notes are on the crystal's structure and ground state.", "The gap in r²SCAN+rVV10 is typically 20 to 30% too narrow, by our tests."], "caution": "Some of these results are doubtful; see the notes after them.", "structure": {"cell": {"a": 13.536, "b": 4.845, "c": 5.771, "beta": 91.93}, "sites": [["Sn", "2a", 0, 0, 0], ["Sn", "4e", 0.1954, 0.0015, 0.345], ["Sn", "4e", 0.4009, -0.0014, 0.8217], ["O", "4e", 0.0578, 0.1981, 0.2908], ["O", "4e", 0.1386, 0.6808, 0.5363], ["O", "4e", 0.4573, 0.1853, 0.1266]], "relaxed_in": "r²SCAN+rVV10", "starting_structure": "a calculated one from the Materials Project"}, "values": {"has_imaginary_modes": false, "highest_frequency_cm-1": 719, "optical_frequencies_at_gamma_cm-1": [33, 41, 43, 65, 73, 82, 83, 87, 89, 102, 105, 108, 118, 119, 132, 133, 137, 143, 150, 162, 170, 173, 181, 189, 198, 210, 211, 223, 223, 233, 234, 234, 238, 250, 266, 266, 278, 289, 331, 425, 429, 438, 439, 445, 448, 471, 482, 484, 490, 500, 510, 537, 563, 575, 583, 591, 594, 622, 626, 656, 661, 677, 718], "frequencies_at_zone_boundary_cm-1": {"q = (1/2, 0, 0)": [20, 24, 24, 26, 30, 32, 66, 74, 81, 82, 89, 89, 101, 107, 107, 118, 120, 132, 134, 136, 142, 150, 162, 170, 172, 184, 191, 198, 210, 211, 222, 223, 233, 233, 236, 239, 254, 265, 268, 278, 289, 331, 425, 429, 438, 439, 448, 471, 480, 483, 484, 490, 511, 523, 564, 572, 585, 592, 594, 600, 626, 648, 658, 661, 677, 718], "q = (1/2, 0, 1/2)": [36, 36, 58, 58, 72, 72, 82, 82, 86, 86, 101, 101, 104, 104, 110, 110, 122, 122, 159, 159, 164, 164, 170, 170, 187, 187, 192, 192, 214, 214, 216, 216, 237, 237, 245, 245, 254, 254, 260, 260, 310, 310, 425, 425, 439, 439, 458, 458, 481, 481, 497, 497, 531, 531, 544, 544, 564, 564, 591, 591, 641, 641, 657, 657, 707, 707], "q = (0, 0, 1/2)": [39, 39, 56, 56, 72, 72, 80, 80, 89, 89, 100, 100, 103, 103, 112, 112, 120, 120, 158, 158, 166, 166, 168, 168, 187, 187, 192, 192, 214, 214, 216, 216, 237, 237, 245, 245, 254, 254, 260, 260, 310, 310, 424, 424, 440, 440, 458, 458, 481, 481, 497, 497, 527, 527, 552, 552, 561, 561, 590, 590, 645, 645, 654, 654, 707, 707], "q = (0, 1/2, 1/2)": [42, 42, 61, 61, 74, 74, 74, 74, 82, 82, 92, 92, 103, 103, 121, 121, 133, 133, 141, 141, 160, 160, 172, 172, 180, 180, 186, 186, 212, 212, 220, 220, 226, 226, 241, 241, 258, 258, 270, 270, 314, 314, 431, 431, 446, 446, 448, 448, 476, 476, 478, 478, 503, 503, 550, 550, 569, 569, 576, 576, 642, 642, 670, 670, 699, 699], "q = (1/2, 1/2, 1/2)": [43, 43, 58, 58, 74, 74, 75, 75, 81, 81, 92, 92, 103, 103, 121, 121, 133, 133, 141, 141, 160, 160, 172, 172, 180, 180, 186, 186, 212, 212, 219, 219, 226, 226, 241, 241, 258, 258, 270, 270, 314, 314, 431, 431, 445, 445, 450, 450, 476, 476, 478, 478, 503, 503, 549, 549, 568, 568, 577, 577, 642, 642, 670, 670, 699, 699], "q = (1/2, 1/2, 0)": [48, 48, 62, 62, 65, 65, 72, 72, 81, 81, 94, 94, 101, 101, 120, 120, 129, 129, 147, 147, 157, 157, 167, 167, 183, 183, 190, 190, 213, 213, 213, 213, 218, 218, 253, 253, 258, 258, 270, 270, 310, 310, 430, 430, 439, 439, 455, 455, 481, 481, 487, 487, 514, 514, 530, 530, 546, 546, 565, 565, 656, 656, 670, 670, 710, 710], "q = (0, 1/2, 0)": [48, 48, 61, 61, 65, 65, 73, 73, 81, 81, 94, 94, 101, 101, 119, 119, 129, 129, 147, 147, 157, 157, 166, 166, 183, 183, 190, 190, 213, 213, 213, 213, 218, 218, 254, 254, 256, 256, 270, 270, 310, 310, 430, 430, 439, 439, 455, 455, 482, 482, 486, 486, 514, 514, 531, 531, 546, 546, 565, 565, 655, 655, 670, 670, 710, 710]}, "dispersion_cm-1": {"(ζ, 0, 0)": {"ζ = 0": [0, 0, 0, 33, 41, 43, 65, 73, 82, 83, 87, 89, 103, 105, 108, 119, 119, 132, 133, 137, 143, 150, 162, 170, 173, 182, 191, 198, 210, 211, 223, 223, 233, 233, 236, 238, 254, 266, 266, 278, 289, 331, 425, 429, 438, 439, 448, 471, 480, 483, 484, 490, 510, 523, 563, 575, 583, 591, 594, 600, 626, 649, 658, 661, 677, 718], "ζ = 1/4*": [11, 14, 15, 30, 37, 39, 66, 74, 82, 83, 88, 89, 102, 106, 108, 118, 119, 132, 134, 136, 142, 150, 162, 170, 172, 183, 191, 198, 210, 211, 222, 223, 233, 233, 236, 238, 254, 265, 267, 278, 289, 331, 425, 429, 438, 439, 448, 471, 480, 483, 484, 490, 511, 523, 563, 573, 584, 591, 594, 600, 626, 648, 658, 661, 677, 718], "ζ = 1/2": [20, 24, 24, 26, 30, 32, 66, 74, 81, 82, 89, 89, 101, 107, 107, 118, 120, 132, 134, 136, 142, 150, 162, 170, 172, 184, 191, 198, 210, 211, 222, 223, 233, 233, 236, 239, 254, 265, 268, 278, 289, 331, 425, 429, 438, 439, 448, 471, 480, 483, 484, 490, 511, 523, 564, 572, 585, 592, 594, 600, 626, 648, 658, 661, 677, 718]}, "(0, ζ, 0)": {"ζ = 0": [0, 0, 0, 33, 41, 43, 65, 73, 83, 84, 87, 90, 102, 105, 108, 119, 120, 132, 133, 137, 143, 150, 163, 170, 173, 181, 189, 198, 210, 215, 223, 224, 233, 234, 238, 241, 250, 266, 270, 278, 299, 331, 425, 429, 438, 445, 448, 459, 471, 482, 484, 491, 500, 523, 537, 563, 583, 591, 594, 622, 626, 648, 656, 661, 678, 718], "ζ = 1/4*": [30, 36, 45, 51, 57, 63, 73, 73, 81, 85, 86, 86, 98, 111, 114, 117, 120, 128, 131, 133, 152, 167, 167, 168, 178, 181, 188, 191, 211, 213, 218, 220, 226, 237, 238, 250, 255, 263, 269, 272, 300, 327, 421, 432, 436, 440, 454, 463, 469, 484, 488, 491, 513, 527, 528, 546, 557, 569, 578, 581, 630, 660, 667, 669, 693, 717], "ζ = 1/2": [48, 48, 61, 61, 65, 65, 73, 73, 81, 81, 94, 94, 101, 101, 119, 119, 129, 129, 147, 147, 157, 157, 166, 166, 183, 183, 190, 190, 213, 213, 213, 213, 218, 218, 254, 254, 256, 256, 270, 270, 310, 310, 430, 430, 439, 439, 455, 455, 482, 482, 486, 486, 514, 514, 531, 531, 546, 546, 565, 565, 655, 655, 670, 670, 710, 710]}, "(0, 0, ζ)": {"ζ = 0": [0, 0, 0, 33, 41, 43, 65, 73, 82, 83, 87, 89, 102, 105, 108, 119, 119, 132, 134, 137, 143, 150, 162, 170, 173, 181, 190, 201, 210, 211, 223, 223, 233, 233, 236, 238, 256, 266, 266, 285, 289, 331, 425, 429, 438, 439, 448, 471, 476, 482, 484, 490, 507, 510, 563, 575, 583, 591, 594, 613, 624, 626, 657, 661, 677, 718], "ζ = 1/4*": [24, 33, 41, 55, 55, 64, 67, 78, 85, 86, 87, 96, 105, 108, 111, 120, 129, 129, 129, 131, 157, 162, 166, 168, 171, 187, 204, 205, 207, 208, 221, 222, 224, 229, 244, 247, 260, 261, 263, 275, 291, 326, 423, 427, 434, 443, 447, 473, 476, 485, 493, 497, 518, 527, 549, 557, 571, 585, 585, 594, 626, 639, 658, 670, 684, 717], "ζ = 1/2": [39, 39, 56, 56, 72, 72, 80, 80, 89, 89, 100, 100, 103, 103, 112, 112, 120, 120, 158, 158, 166, 166, 168, 168, 187, 187, 192, 192, 214, 214, 216, 216, 237, 237, 245, 245, 254, 254, 260, 260, 310, 310, 424, 424, 440, 440, 458, 458, 481, 481, 497, 497, 527, 527, 552, 552, 561, 561, 590, 590, 645, 645, 654, 654, 707, 707]}}, "density_of_states": {"bin_width_cm-1": 40, "percent_of_modes": [2, 10, 11, 8, 10, 10, 8, 2, 1, 0, 4, 7, 6, 4, 5, 1, 5, 3]}, "mean_frequency_cm-1": 298, "mean_frequency_by_element_cm-1": {"Sn": 153, "O": 419}, "debye_temperature_of_the_mean_frequency_K": 572, "widest_gap_cm-1": 83, "branch_groups": [{"branches": 42, "range_cm-1": [0, 331], "kinetic_energy_percent": {"Sn": 69, "O": 31}}, {"branches": 24, "range_cm-1": [414, 719], "kinetic_energy_percent": {"O": 95}}], "zero_point_energy_meV_per_atom": 55.5, "vibrational_free_energy_meV_per_atom": {"50 K": 55, "100 K": 52, "200 K": 38, "298 K": 16, "600 K": -91, "1000 K": -288}, "vibrational_entropy_J_per_K_mol_atoms": {"50 K": 3.1, "100 K": 8.5, "200 K": 18.1, "298 K": 25.6, "600 K": 41.1, "1000 K": 53.3}, "isochoric_heat_capacity_J_per_K_mol_atoms": {"50 K": 5.3, "100 K": 10.7, "200 K": 17.0, "298 K": 20.3, "600 K": 23.5, "1000 K": 24.4}, "isochoric_specific_heat_at_298_K_J_per_g_K": 0.323, "mean_on_site_force_constant_N_per_m": {"Sn": 241, "O": 197}, "rms_displacement_along_one_axis_at_298_K_Å": {"Sn": 0.095, "O": 0.107}, "rms_displacement_along_one_axis_at_0_K_Å": {"Sn": 0.037, "O": 0.06}, "rms_displacement_by_axis_at_298_K_Å": {"Sn": {"a": 0.102, "b": 0.09, "c": 0.092}, "O": {"a": 0.117, "b": 0.108, "c": 0.096}}}, "ground_state": {"method": "r²SCAN+rVV10", "program": "dft", "energy_above_hull_meV_per_atom": 38, "magnetic_order": "none"}, "notes_on_the_results": {"notes": ["The optical frequencies at Γ are without the shift of the longitudinal modes, which takes none above the highest.", "The zone's boundary is listed only where a wave doubles the cell. The softest mode there has 85% of its kinetic energy on Sn and 15% on O, and moves the atoms mostly along c.", "The displacements are rough, since they rest on long waves that slide layers, chains or molecules past one another."]}, "run_times": {"this_property": ["r²SCAN+rVV10 single point, 159 runs: from 11 s (22 atoms, 64 k-points) to 82 s (44 atoms, 32 k-points) on 16 vCPUs (AMD EPYC), summing to 94 min.", "r²SCAN DFPT permittivity and Born charges with their ground state (22 atoms, 40 k-points, further k-points of its own for the field's response): 54 s on 16 vCPUs (AMD EPYC).", "phonopy, phonon spectrum and thermal properties from given force constants (22 atoms): 6 s on 4 vCPUs (AMD EPYC).", "phonopy, phonon density of states from given force constants (22 atoms): 3 s on 4 vCPUs (AMD EPYC).", "phonopy, phonon dispersion from given force constants (22 atoms): 2 s on 4 vCPUs (AMD EPYC).", "Together these used 25 vCPU-hours."]}}